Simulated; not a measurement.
{"formula": "BaSr(SO3)2", "space_group": "C2/c", "property": "effective masses", "method": {"name": "r²SCAN without spin–orbit coupling or phonons, as the bare bands' conductivity masses, averaged over each edge's carriers at 300 K", "program": "The DFT code and BoltzTraP2 26.3.1", "known_error": "We have no test on bands as narrow as its holes', whose masses depend strongly on the functional, and whose real carriers often hop as small polarons, while in our tests the electrons' masses of 12 semiconductors were 8% off HSE06's."}, "notes": ["A carrier's mass is the harmonic mean over directions.", "The distance to the next band is the least at one k-point, among the states within 0.1 eV of the edge.", "Coordinates of k are in the reciprocal axes of the conventional cell.", "The remaining notes are on the crystal's structure and ground state.", "The gap in r²SCAN is typically 20 to 30% too narrow, by our tests."], "values": {"electron_mass_mₑ": 2.3, "electron_masses_by_direction_mₑ": {"at 5° from the normal to the bc plane": 1.3, "at 5° from c": 3.3, "along b": 3.7}, "electron_density_of_states_mass_mₑ": 3.8, "effective_density_of_conduction_states_at_300_K_per_cm3": 1.8e+20, "conduction_bottom_at": "zone-boundary point k = (0.5, 0.5, −0.5)", "distance_to_the_next_conduction_band_eV": 0.06, "hole_mass_mₑ": 3.3, "hole_masses_by_direction_mₑ": {"at 18° from a": 1.7, "at 18° from the normal to the ab plane": 3.5, "along b": 34}, "hole_density_of_states_mass_mₑ": 5.7, "effective_density_of_valence_states_at_300_K_per_cm3": 3.4e+20, "valence_top_at": "zone-boundary point k = (0, 1, 0)", "distance_to_the_next_valence_band_eV": 0.16}, "structure": {"cell": {"a": 8.63, "b": 10.676, "c": 7.263, "beta": 108.18}, "sites": [["Ba", "4e", 0, 0.1485, 0.25], ["Sr", "4e", 0, 0.5678, 0.25], ["S", "8f", 0.2079, 0.1349, 0.7883], ["O", "8f", 0.1063, 0.3725, 0.1031], ["O", "8f", 0.186, 0.0361, 0.6285], ["O", "8f", 0.1852, 0.2614, 0.685]], "relaxed_in": "r²SCAN", "starting_structure": "a calculated one from the Alexandria database"}, "ground_state": {"method": "r²SCAN", "program": "dft", "energy_above_hull_meV_per_atom": 121, "magnetic_order": "none"}, "run_times": {"this_property": ["r²SCAN single point with band energies, 5 runs (20 atoms, 36 k-points): from 10 s (bands at 52 k-points) to 25 s (bands at 320 k-points) on 16 vCPUs (AMD EPYC), summing to 88 s.", "BoltzTraP2, band interpolation and Boltzmann transport (20 atoms, 7 bands, 565 irreducible k-points): 6 s on 4 vCPUs (AMD EPYC).", "Together these used 24 vCPU-minutes."]}}